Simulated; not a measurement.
{"formula": "La5Bi2Sb2", "space_group": "Cmce", "property": "Mössbauer parameters", "of": {"nucleus": "121Sb"}, "method": {"name": "r²SCAN+rVV10", "program": "dft", "known_error": "These runs use the DFT code's usual PAW data, as the ground state did."}, "notes": ["The parameters are for atoms at rest. Velocities are for the γ ray of 37.13 keV. The coupling is eQVzz, for the ground level's tabulated quadrupole moment Q of −543 mb (Stone, IAEA, INDC(NDS)-0833, 2021).", "The hyperfine field rests on the calculated magnetic order, leaves out its orbital and dipolar parts, and isn't given as a value. At Sb in Pd₂MnSb it was 15% too large (Phys. Rev. C 13, OSTI 7362589).", "Spin–orbit coupling is left out, which can move the gradients at and beside Bi and Sb. In our tests it moved some heavy elements' by next to nothing, and Bi's in Bi₂Se₃ by over half.", "The gradients are those of the magnetic state, whose order, uneven filling of the orbitals or slight distortion can give a site a gradient or an asymmetry that the structure's symmetry forbids.", "Where the asymmetry is near 1, the signs and Vzz's axis say little."], "caution": "The crystal's structure or ground state is in some doubt; see the notes after the results.", "values": {"sites": {"Sb": {"isomer_shift_mm_per_s": 1.17, "quadrupole_coupling_mm_per_s": -2.22, "Vzz_1e21_V_per_m2": 5.06, "asymmetry": 0.83, "Vzz_axis": "towards a neighbouring Sb", "contact_hyperfine_field_T": null}}}, "structure": {"cell": {"a": 16.38, "b": 8.602, "c": 8.637}, "sites": [["La", "4a", 0, 0, 0], ["La", "16g", 0.1337, 0.1615, 0.34], ["Bi", "8d", 0.2019, 0, 0], ["Sb", "8f", 0, 0.1421, 0.6421]], "relaxed_in": "r²SCAN+rVV10", "starting_structure": "a calculated one from the Alexandria database"}, "ground_state": {"method": "r²SCAN+rVV10", "program": "dft", "energy_above_hull_meV_per_atom": 41, "magnetic_order": "ferromagnetic", "kind_of_order_is_decided_in_this_method": false}, "notes_on_the_results": {"notes": ["At Sb the calculation gives a contact hyperfine field of −5.8 T, counted as positive along the crystal's net spin moment.", "By Löwdin's projections in the DFT code, Sb's valence shell holds 1.52 s and 3.75 p electrons, of which the p orbital along the axis of Vzz holds 1.20 electrons, and the two across it 1.28 each on average. These counts move charge from anions to cations, so they compare only between sites with like neighbours, and to about 0.03 electron. In our tests an imbalance of under 0.2 electron followed the gradient poorly. In a few test crystals an s electron was worth about −19 mm/s of shift, and a p electron +1.", "The isomer shift is against InSb, from the density at the nucleus by a straight line that is fitted to the measured shifts of 16 sites. How well it ranks similar crystals hasn't been tested.", "The remaining notes are on the crystal's structure and ground state.", "The magnetic order is undecided, since the lowest states are too close to rank with confidence. DFT often gives a metal weak moments that the real one lacks, so this one's may not be real."]}, "run_times": {"this_property": ["r²SCAN+rVV10 single point with electric field gradients (18 atoms, 320 k-points, spin-polarised): 8.6 min on 16 vCPUs (Intel Xeon).", "r²SCAN+rVV10 single point with electric field gradients on a coarser k-mesh as a check (18 atoms, 144 k-points, spin-polarised): 1.8 min on 16 vCPUs (Intel Xeon).", "r²SCAN+rVV10 single point (18 atoms, 144 k-points, spin-polarised): 21 min on 16 vCPUs (Intel Xeon).", "Together these used 8.4 vCPU-hours."]}}